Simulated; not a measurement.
{"formula": "Cs2In2(Te4O10)(TeO3)2", "space_group": "P-1", "property": "surface energy and band edges", "of": {"face": "(0 1 1)", "terminations": ["2 O, with 2 O at 0.22 Å and TeO at 0.77 Å beneath it as cut", "O, with Te at 0.41 Å beneath it as cut"]}, "method": {"name": "r²SCAN on a slab", "program": "dft"}, "notes": ["The cut breaks 9.8 Cs–O (3.06 to 3.80 Å) and 2.8 In–O (2.17 Å) bonds per nm², for the two new faces together.", "The slab's two sides differ, so its energy and stress are their means, and any pair of numbers is in the order of the terminations.", "The slab is bare and stoichiometric. A learned potential (PET-OMat) chose its cut.", "The values leave out spin–orbit coupling.", "The remaining notes are on the crystal's structure and ground state.", "The gap in r²SCAN is typically 20 to 30% too narrow, by our tests."], "caution": "Some of these results are doubtful; see the notes after them.", "structure": {"cell": {"a": 5.831, "b": 7.849, "c": 11.349, "alpha": 79.27, "beta": 89.44, "gamma": 70.03}, "sites": [["Cs", "2i", 0.1743, 0.6128, 0.3385], ["In", "1a", 0, 0, 0], ["In", "1f", 0.5, 0, 0.5], ["Te", "2i", 0.0721, 0.8276, 0.6524], ["Te", "2i", 0.2191, 0.5136, 0.9206], ["Te", "2i", 0.4856, 0.0227, 0.1655], ["O", "2i", 0.1108, 0.4708, 0.1016], ["O", "2i", 0.1683, 0.222, 0.4278], ["O", "2i", 0.1724, 0.7611, 0.9194], ["O", "2i", 0.2278, 0.5778, 0.7341], ["O", "2i", 0.2413, 0.127, 0.9025], ["O", "2i", 0.2761, 0.8928, 0.1477], ["O", "2i", 0.2884, 0.8168, 0.5296], ["O", "2i", 0.4076, 0.0775, 0.6733]], "relaxed_in": "r²SCAN", "starting_structure": "a measured one from the Crystallography Open Database", "slab": {"atoms": 78, "thickness_A": 20.1, "surface_cell": {"a": 5.83, "b": 12.54, "gamma": 78.2}}}, "values": {"mean_surface_energy_J_per_m2": null, "ionisation_energy_eV": null, "electron_affinity_eV": null}, "ground_state": {"method": "r²SCAN", "program": "dft", "energy_above_hull_meV_per_atom": 0, "magnetic_order": "none"}, "notes_on_the_results": {"notes": ["As cut, the slab has an electric field inside, from a polar cut or from charge that passes between its sides, and it wasn't relaxed. Another termination of this face needn't have one. Such a field tilts a slab's levels, and makes its energy depend on its thickness. So its figures are unreliable, and none is given as a value."], "on_the_method": {"known_error": "None applies, since it gives no value."}}, "run_times": {"this_property": ["The learned potential PET-OMat, first guess at the structure, which DFT may not use (26 atoms): 9 s on 4 vCPUs (AMD EPYC).", "The learned potential PET-OMat, screening and relaxations of candidate slabs, 4 runs (at most 128 atoms): from 2.9 min (1 face) to 9.7 min (12 faces) on 16 vCPUs, summing to 20 min.", "r²SCAN relaxation in a fixed cell, 6 runs (cell with vacuum): from 43 s (78 atoms, 3 k-points, 7 steps) to 4.8 min (130 atoms, 4 k-points, 12 steps) on 16 vCPUs, summing to 12 min.", "r²SCAN single point, 17 runs: from 5 s (26 atoms, 32 k-points) to 5.2 min (78 atoms, 50 k-points, cell with vacuum) on 16 vCPUs, summing to 23 min.", "r²SCAN single point with band energies, 3 runs (cell with vacuum): from 2.0 min (78 atoms, 8 k-points, bands at 22 k-points) to 8.7 min (130 atoms, 8 k-points, bands at 22 k-points) on 16 vCPUs (Intel Xeon), summing to 16 min.", "r²SCAN single point with band energies (26 atoms, 18 k-points, bands at 1 k-point): 22 s on 4 vCPUs (Intel Xeon).", "HSE06 single point with band energies (26 atoms, 18 k-points, bands at 4 k-points): 54 s on 16 vCPUs (Intel Xeon).", "HSE06 single point, 3 runs (cell with vacuum): from 1.8 min (78 atoms, 2 k-points) to 3.5 min (52 atoms, 6 k-points) on 16 vCPUs (Intel Xeon), summing to 8.4 min.", "Together these used 22 vCPU-hours.", "These runs were for 4 cuts of its faces together."]}}